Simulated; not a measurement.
{"formula": "Cr3B4", "space_group": "Immm", "property": "phonon spectrum", "method": {"name": "harmonic phonons by finite displacements in r²SCAN", "program": "The DFT code for the forces and phonopy 4.13 for the interpolation, with our own scripts for the force constants and sums", "known_error": "In our tests on crystals that r²SCAN makes magnetic metals, the highest optical frequency at Γ, without any longitudinal shift, was typically 4% from the measured one and at worst 19% (12 crystals), but it gave a stable ferromagnet (hcp Co) a large imaginary mode in two programs."}, "notes": ["The force constants are from frozen waves at 14 distinct wavevectors, on a superlattice that is at least 8 Å across.", "Its magnetic state has less symmetry than its space group, as has any distortion that comes with it, which can split modes, and where it makes two kinds of one named point, the softer is listed.", "The electrons are smeared by 0.15 eV, which weakens any anomaly that comes from the Fermi surface.", "On a superlattice under 10 Å across the displacements may be off by 5% or more, since it has few of the long waves on which they rest.", "The sums over the modes are given whether or not the crystal survives to each temperature, and leave out anharmonicity, thermal expansion, the electrons' part and the spins' part.", "The k-points can move a metal's low modes far: in our tests a denser mesh raised one by half in one metal, and made a large imaginary one real in another.", "The spectrum is that of this magnetic state, and weak moments that the real metal lacks could hide an instability.", "An instability that the Fermi surface causes between the calculated wavevectors could be missed, as could a weak one to a uniform strain.", "The Debye temperature is that of a Debye spectrum with the same mean frequency, and can lie far from the usual one, which rests on the sound waves.", "The dispersion's lines are in the reciprocal axes of the conventional cell, and run from Γ up to the wave that doubles the primitive cell. A point with * is interpolated, which is least sure for the lowest branches, and can make a real mode imaginary. On a superlattice under 10 Å across, a low mode with * can be off by half or more, as one was in our test of HfVGe. The moments make some equivalent directions unlike. Each line is only one of those, and its indices don't say which.", "Wavevectors q are in the reciprocal axes of the conventional cell.", "The remaining notes are on the crystal's structure and ground state.", "r²SCAN puts the magnetic metals Cr, Fe and Co too low in energy beside many of their compounds, so one that has been made can seem unstable, most of all where that element is among its competing phases.", "r²SCAN can give a metal moments that are too large, or that the real one lacks, and can choose the wrong order."], "caution": "The crystal's structure or ground state is in some doubt; see the notes after the results.", "values": {"has_imaginary_modes": false, "highest_frequency_cm-1": 945, "optical_frequencies_at_gamma_cm-1": [223, 231, 240, 262, 290, 325, 477, 492, 503, 539, 544, 555, 566, 571, 732, 858, 870, 928], "frequencies_at_zone_boundary_cm-1": {"q = (0, 0, 1)": [133, 147, 148, 163, 213, 242, 250, 289, 325, 458, 468, 510, 537, 548, 551, 572, 576, 736, 857, 874, 929], "q = (0, 1/2, 1/2)": [217, 224, 235, 254, 261, 274, 276, 286, 306, 447, 461, 483, 547, 564, 576, 599, 607, 728, 869, 870, 924], "q = (1/2, 1/2, 0)": [219, 220, 246, 261, 269, 278, 280, 293, 305, 464, 522, 536, 582, 585, 586, 599, 739, 781, 800, 851, 940], "q = (1/2, 0, 1/2)": [220, 234, 258, 262, 265, 274, 274, 301, 306, 476, 514, 534, 539, 546, 556, 565, 749, 788, 795, 858, 941]}, "dispersion_cm-1": {"(ζ, 0, 0)": {"ζ = 0": [0, 0, 0, 223, 231, 240, 262, 290, 325, 477, 492, 503, 539, 544, 555, 566, 571, 732, 858, 870, 928], "ζ = 1/4*": [118, 164, 212, 220, 230, 254, 268, 299, 326, 479, 493, 535, 544, 555, 559, 568, 631, 733, 843, 873, 935], "ζ = 1/2": [223, 232, 255, 256, 266, 267, 284, 302, 307, 471, 516, 536, 538, 546, 558, 565, 749, 787, 793, 853, 943], "ζ = 3/4*": [150, 172, 191, 218, 251, 259, 278, 294, 324, 471, 488, 540, 542, 549, 561, 568, 626, 737, 847, 873, 935], "ζ = 1": [133, 147, 148, 163, 213, 242, 250, 289, 325, 458, 468, 510, 537, 548, 551, 572, 576, 736, 857, 874, 929]}, "(0, ζ, 0)": {"ζ = 0": [0, 0, 0, 223, 231, 240, 262, 290, 325, 477, 492, 503, 539, 544, 555, 566, 571, 732, 858, 870, 928], "ζ = 1/4*": [138, 156, 193, 236, 245, 254, 269, 280, 310, 462, 482, 491, 544, 555, 575, 576, 585, 732, 864, 871, 925], "ζ = 1/2": [215, 235, 235, 246, 262, 273, 279, 284, 304, 447, 464, 483, 545, 568, 573, 599, 607, 728, 869, 870, 924], "ζ = 3/4*": [164, 201, 203, 210, 245, 258, 274, 284, 313, 453, 459, 498, 549, 564, 565, 578, 585, 731, 863, 871, 927], "ζ = 1": [133, 147, 148, 163, 213, 242, 250, 289, 325, 458, 468, 510, 537, 548, 551, 572, 576, 736, 857, 874, 929]}, "(0, 0, ζ)": {"ζ = 0": [0, 0, 0, 223, 231, 240, 262, 290, 325, 477, 492, 503, 539, 544, 555, 566, 571, 732, 858, 870, 928], "ζ = 1/4*": [37, 41, 65, 211, 230, 238, 269, 289, 324, 475, 487, 505, 539, 545, 554, 568, 571, 733, 858, 870, 928], "ζ = 1/2": [73, 82, 126, 192, 210, 245, 274, 285, 324, 469, 476, 508, 538, 546, 553, 572, 572, 734, 857, 872, 929], "ζ = 3/4*": [108, 120, 168, 180, 186, 248, 261, 287, 325, 462, 470, 510, 538, 547, 552, 572, 575, 735, 857, 873, 929], "ζ = 1": [133, 147, 148, 163, 213, 242, 250, 289, 325, 458, 468, 510, 537, 548, 551, 572, 576, 736, 857, 874, 929]}}, "density_of_states": {"bin_width_cm-1": 50, "percent_of_modes": [0, 0, 1, 4, 14, 19, 4, 0, 0, 9, 7, 19, 1, 1, 4, 2, 2, 7, 5]}, "mean_frequency_cm-1": 477, "mean_frequency_by_element_cm-1": {"Cr": 264, "B": 636}, "debye_temperature_of_the_mean_frequency_K": 915, "widest_gap_cm-1": 121, "branch_groups": [{"branches": 9, "range_cm-1": [0, 326], "kinetic_energy_percent": {"Cr": 95}}, {"branches": 11, "range_cm-1": [447, 875], "kinetic_energy_percent": {"B": 96}}, {"branches": 1, "range_cm-1": [924, 945], "kinetic_energy_percent": {"B": 99}}], "zero_point_energy_meV_per_atom": 88.7, "vibrational_free_energy_meV_per_atom": {"50 K": 89, "100 K": 88, "200 K": 84, "298 K": 74, "600 K": 11, "1000 K": -125}, "vibrational_entropy_J_per_K_mol_atoms": {"50 K": 0.2, "100 K": 1.8, "200 K": 7.2, "298 K": 12.8, "600 K": 26.4, "1000 K": 38.2}, "isochoric_heat_capacity_J_per_K_mol_atoms": {"50 K": 0.7, "100 K": 4.5, "200 K": 11.6, "298 K": 16.3, "600 K": 22.0, "1000 K": 23.8}, "isochoric_specific_heat_at_298_K_J_per_g_K": 0.574, "mean_on_site_force_constant_N_per_m": {"Cr": 234, "B": 277}, "rms_displacement_along_one_axis_at_298_K_Å": {"Cr": 0.054, "B": 0.061}, "rms_displacement_along_one_axis_at_0_K_Å": {"Cr": 0.037, "B": 0.052}, "rms_displacement_by_axis_at_298_K_Å": {"Cr": {"a": 0.053, "b": 0.059, "c": 0.049}, "B": {"a": 0.056, "b": 0.067, "c": 0.06}}}, "measured": ["Measured: standard entropy 91.8 J/(mol K) (orthorhombic, 298 K)."], "structure": {"cell": {"a": 2.913, "b": 3.066, "c": 12.849}, "sites": [["Cr", "2a", 0, 0, 0], ["Cr", "4j", 0.5, 0, 0.1853], ["B", "4i", 0, 0, 0.4337], ["B", "4j", 0.5, 0, 0.3592]], "relaxed_in": "r²SCAN", "starting_structure": "a measured one from the Crystallography Open Database"}, "ground_state": {"method": "r²SCAN", "program": "dft", "energy_above_hull_meV_per_atom": 11, "magnetic_order": "antiferromagnetic"}, "notes_on_the_results": {"notes": ["The zone's boundary is listed only where a wave doubles the cell. The softest mode there has 81% of its kinetic energy on Cr and 19% on B, and moves the atoms mostly along b. Cr moves furthest.", "The forces are those of its calculated antiferromagnetic order at 0 K.", "The remaining notes are on the crystal's structure and ground state.", "In its magnetic order, a distortion strains the crystal by up to 0.5%, which is averaged out in the structure that is given."]}, "run_times": {"this_property": ["r²SCAN single point, 135 runs (spin-polarised): from 1.9 min (14 atoms, 768 k-points) to 53 min (56 atoms, 192 k-points) on 16 vCPUs, summing to 43 h.", "phonopy, phonon spectrum and thermal properties from given force constants (7 atoms): 2 s on 4 vCPUs (Intel Xeon).", "phonopy, phonon density of states from given force constants (7 atoms): 2 s on 4 vCPUs (Intel Xeon).", "phonopy, phonon dispersion from given force constants (7 atoms): 1 s on 4 vCPUs (Intel Xeon).", "Together these used 682 vCPU-hours."]}}